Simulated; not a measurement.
{"formula": "Cd2UWO8", "space_group": "Cmmm", "property": "effective masses", "method": {"name": "r²SCAN without spin–orbit coupling or phonons, as the bare bands' conductivity masses, averaged over each edge's carriers at 300 K", "program": "The DFT code and BoltzTraP2 26.3.1"}, "notes": ["A carrier's mass is the harmonic mean over directions.", "The distance to the next band is the least at one k-point, among the states within 0.1 eV of the edge.", "A density-of-states mass gives the effective density of states at 300 K, and can lie under the conductivity mass where a band isn't parabolic.", "Values are capped at 50 mₑ. A heavier mass is only rough, and the interpolation's noise can make it far too light.", "In reality an actinide's 5f bands are much changed by spin–orbit coupling and by correlation, which are left out, so the figures for any edge that is made of them are only a rough guide.", "Coordinates of k are in the reciprocal axes of the conventional cell.", "The remaining notes are on the crystal's structure and ground state.", "Where empty 5f levels set the gap, that in r²SCAN can be far narrower than a hybrid functional's, and we haven't tested it against measurement.", "With spin–orbit coupling a gap in r²SCAN is usually too narrow, so it needn't be nearer the real one than the gap without."], "caution": "Some of these results are doubtful; see the notes after them.", "structure": {"cell": {"a": 6.883, "b": 7.173, "c": 6.566}, "sites": [["Cd", "4k", 0, 0, 0.2632], ["U", "2b", 0.5, 0, 0], ["W", "2c", 0.5, 0, 0.5], ["O", "4g", 0.2194, 0, 0], ["O", "4h", 0.2294, 0, 0.5], ["O", "8n", 0, 0.3242, 0.2713]], "relaxed_in": "r²SCAN", "starting_structure": "a calculated one from the Alexandria database"}, "values": {"electron_mass_mₑ": 44, "electron_masses_by_direction_mₑ": {"along b": 23, "along a": 41, "along c": "over 50"}, "electron_density_of_states_mass_mₑ": 23, "effective_density_of_conduction_states_at_300_K_per_cm3": 2.7e+21, "conduction_bottom_at": "zone-boundary point k = (0, 1, 0)", "distance_to_the_next_conduction_band_eV": 0.3, "hole_mass_mₑ": 1.1, "hole_masses_by_direction_mₑ": {"along a": 0.39, "along c": 9.1, "along b": 9.3}, "hole_density_of_states_mass_mₑ": 3.9, "effective_density_of_valence_states_at_300_K_per_cm3": 1.9e+20, "valence_top_at": "near k = (0, 0, 0.15)", "distance_to_the_next_valence_band_eV": 0.13}, "ground_state": {"method": "r²SCAN", "program": "dft", "energy_above_hull_meV_per_atom": 64, "magnetic_order": "none"}, "notes_on_the_results": {"notes": ["Electrons, whose edge lies at the zone-boundary point k = (0, 1, 0): 23.3 mₑ along b, 41.2 along a and 760 along c, with a harmonic mean of 43.8. Their density-of-states mass, with all bands and valleys, is 22.6 mₑ. At the edge's own wavevector, the next band lies 0.55 eV higher. Among the states within 0.1 eV of the edge, that vertical distance falls to about 0.30 eV.", "HSE06 puts the conduction bottom at zone-boundary point k = (0, 1, 0.5), so the electrons' masses may differ from these.", "The gap of these bands, 1.84 eV, is well under HSE06's with spin–orbit coupling, 3.15, so their edges may be other states than the real ones, or have other shapes."], "on_the_method": {"known_error": "We have no test on bands as narrow as its electrons', whose masses depend strongly on the functional, and whose real carriers often hop as small polarons."}}, "run_times": {"this_property": ["r²SCAN single point with band energies, 2 runs (12 atoms, 72 k-points): 10 s (bands at 1 k-point) and 22 s (bands at 75 k-points) on 4 vCPUs (Intel Xeon).", "r²SCAN single point with band energies, 4 runs (12 atoms, 72 k-points): from 10 s (bands at 249 k-points) to 23 s (bands at 320 k-points) on 16 vCPUs (Intel Xeon), summing to 69 s.", "BoltzTraP2, band interpolation and Boltzmann transport (12 atoms, 6 bands, 578 irreducible k-points): 9 s on 4 vCPUs (AMD EPYC).", "Together these used 21 vCPU-minutes."]}}